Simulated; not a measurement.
{"formula": "CaAl9ZrO15(BO3)", "space_group": "P6_3/m", "property": "lattice thermal conductivity", "of": {"temperature_K": 600}, "method": {"name": "the phonons' Boltzmann equation with three-phonon, four-phonon and isotope scattering, and wave-like tunnelling between branches, on forces from r²SCAN", "program": "The DFT code, phono3py 4.13 and FourPhonon 1.3, with our own scripts for the force constants", "known_error": "In our test of r²SCAN near 300 K on 44 crystals that are bonded in three dimensions, it lay typically 13% above single crystals' measured values and 50% above polycrystals', and one in ten was off by a factor of 2."}, "notes": ["The crystal is taken as perfectly ordered, and any mixing of its elements on one kind of site, as in a solid solution, would usually lower the conductivity, and greatly if their masses differ widely.", "The conductivity is a mean over directions, for the perfect lattice as it is at 0 K, whether or not that survives to this temperature.", "The force constants were fitted to the forces in 24 randomly displaced supercells, with Born charges found by perturbation theory with r²SCAN.", "The strongest bonds set the cubic forces' share, which says little of a loosely held atom.", "The carriers' medians are weighted by the heat that each mode carries, and that of the free path needn't be the product of the other two. These medians follow whichever modes still carry the heat, so more scattering can raise them.", "Branches are counted from the lowest at each wavevector.", "The phonons' mesh has 125 wavevectors, and a listed mode's share of the heat is that of all its equivalent wavevectors together. The modes nearest Γ also stand for the longer waves that the mesh misses, so their shares, and those of the lowest frequencies, depend on the mesh.", "Tunnelling between branches is in the conductivity, and is left out of the shares of the heat and of the medians.", "But for a few atoms, the crystal's cell is nearly 3 copies of a smaller one.", "The smaller cell's bands and phonon branches are folded into this one's zone, so a gap may be direct, or a state or mode lie at Γ, only by that folding.", "Wavevectors q are in the reciprocal axes of the conventional cell.", "The remaining notes are on the crystal's structure and ground state.", "The gap in r²SCAN is typically 20 to 30% too narrow, by our tests."], "values": {"conductivity_W_per_m_K": 3.9, "conductivity_by_axis_W_per_m_K": {"a": 3.3, "b": 3.3, "c": 5.0}, "isotopically_pure_conductivity_W_per_m_K": 3.9, "conductivity_in_100_nm_grains_W_per_m_K": 3.5, "conductivity_by_axis_within_one_100_nm_grain_W_per_m_K": {"a": 2.9, "b": 2.9, "c": 4.5}, "frequency_below_which_heat_is_carried_in_100_nm_grains_cm-1": {"50%": 113, "90%": 417}, "percent_of_heat_by_the_lowest_three_branches_in_100_nm_grains": 32, "lattice_thermal_diffusivity_mm2_per_s": 0.99, "isochoric_heat_capacity_MJ_per_m3_K": 3.91, "heat_carriers": {"median_free_path_nm": 9.8, "median_speed_km_per_s": 4.5, "median_lifetime_ps": 2.3, "percent_of_heat_capacity_that_carries_half_the_heat": 0.44}, "frequency_below_which_heat_is_carried_cm-1": {"50%": 112, "90%": 396}, "percent_of_heat_by_frequency_cm-1": {"0 to 50": 16, "50 to 100": 29, "100 to 150": 26, "150 to 200": 8, "200 to 250": 3, "250 to 300": 3, "300 to 350": 3, "350 to 400": 3, "400 to 450": 4, "450 to 500": 2, "over 500": 4}, "percent_of_heat_by_branch": {"1": 8, "2": 17, "3": 11, "4": 21, "5": 12, "6": 3, "7 to 180": 28}, "modes_that_carry_the_most_heat": [{"branch": 4, "at": "q = (1/5, 0, 0)", "equivalent_wavevectors": 6, "frequency_cm-1": 87, "speed_km_per_s": 9.3, "lifetime_ps": 4.7, "percent_of_heat": 11.5}, {"branch": 5, "at": "q = (1/5, 0, 1/5)", "equivalent_wavevectors": 12, "frequency_cm-1": 114, "speed_km_per_s": 8.7, "lifetime_ps": 2.6, "percent_of_heat": 9.4}, {"branch": 2, "at": "q = (1/5, 0, 0)", "equivalent_wavevectors": 6, "frequency_cm-1": 49, "speed_km_per_s": 5.4, "lifetime_ps": 7.1, "percent_of_heat": 5.8}, {"branch": 2, "at": "q = (1/5, 0, 1/5)", "equivalent_wavevectors": 12, "frequency_cm-1": 65, "speed_km_per_s": 5.1, "lifetime_ps": 4.3, "percent_of_heat": 5.3}, {"branch": 1, "at": "q = (0, 0, 1/5)", "equivalent_wavevectors": 2, "frequency_cm-1": 43, "speed_km_per_s": 5.4, "lifetime_ps": 14, "percent_of_heat": 3.6}, {"branch": 2, "at": "q = (0, 0, 1/5)", "equivalent_wavevectors": 2, "frequency_cm-1": 43, "speed_km_per_s": 5.4, "lifetime_ps": 14, "percent_of_heat": 3.6}, {"branch": 1, "at": "q = (1/5, 0, 0)", "equivalent_wavevectors": 6, "frequency_cm-1": 44, "speed_km_per_s": 3.8, "lifetime_ps": 6.4, "percent_of_heat": 2.5}, {"branch": 4, "at": "q = (1/5, 0, 2/5)", "equivalent_wavevectors": 12, "frequency_cm-1": 105, "speed_km_per_s": 5.1, "lifetime_ps": 2.3, "percent_of_heat": 2.2}], "heat_capacity_weighted_anharmonic_linewidth_percent_of_frequency": 2.8, "cubic_forces_at_classical_thermal_displacements_percent_of_harmonic": 16, "four_phonon_percent_of_heat_carrying_phonons_scattering": 8, "tunnelling_percent_of_conductivity": 39}, "structure": {"cell": {"a": 8.723, "c": 8.463}, "sites": [["Ca", "2b", 0, 0, 0], ["Al", "6h", 0.005, 0.3371, 0.25], ["Al", "12i", 0.0182, 0.3614, 0.5782], ["Zr", "2c", "1/3", "2/3", 0.25], ["B", "2d", "2/3", "1/3", 0.25], ["O", "6h", 0.1098, 0.781, 0.25], ["O", "6h", 0.5525, 0.3987, 0.25], ["O", "12i", 0.1071, 0.8071, 0.5821], ["O", "12i", 0.118, 0.5229, 0.0927]], "relaxed_in": "r²SCAN", "starting_structure": "a calculated one from the Materials Project"}, "ground_state": {"method": "r²SCAN", "program": "dft", "energy_above_hull_meV_per_atom": 0, "magnetic_order": "none"}, "notes_on_the_results": {"notes": ["The conductivity would be 6% higher without four-phonon scattering, and unchanged in the relaxation-time approximation.", "Our own correction for the longest sound waves, which phono3py's mesh samples poorly, gives 11% of the conductivity.", "The grains' walls are taken to scatter every phonon. The conductivity in grains includes 1.5 W/(m K) of tunnelling, which was calculated again with the walls' scattering added to the modes' widths. The values by axis within one grain include tunnelling.", "Tunnelling isn't calculated again for the mean values without four-phonon scattering and with one isotope of each element, but is held at 1.5 W/(m K).", "By the fitted force constants, the lowest optical mode at Γ is 57 cm⁻¹, moving the atoms mostly along c, with 90% of its kinetic energy on Ca; and the lowest mode of the waves that double the cell, at M, is 56 cm⁻¹, moving the atoms mostly along c, with 96% of its kinetic energy on Ca. A mode can be low because its atoms are heavy, so these shares needn't show which atom is held most loosely.", "A separate calculation of its harmonic spectrum, by frozen waves, found no imaginary mode at its own wavevectors.", "The remaining notes are on the crystal's structure and ground state.", "The crystal's relaxation began in space group P6_3 with 60 atoms in the primitive cell, and ended within 0.03 Å of the higher symmetry of space group P6_3/m."]}, "run_times": {"this_property": ["Drawing of randomly displaced supercells: 4 s on 4 vCPUs (Intel Xeon).", "r²SCAN single point, 28 runs: from 12 s (180 atoms, 2 k-points) to 56 s (300 atoms, 4 k-points) on 16 vCPUs (AMD EPYC), summing to 12 min.", "r²SCAN DFPT permittivity and Born charges with their ground state (60 atoms, 3×3×3 k-mesh, further k-points of its own for the field's response): 32 s on 16 vCPUs (AMD EPYC).", "phono3py and FourPhonon, phonon Boltzmann transport with three-phonon scattering and randomly sampled four-phonon processes, after a fit of force constants to given forces (60 atoms, 125 three-phonon q-points): 15 min on 16 vCPUs (AMD EPYC).", "Together these used 7.3 vCPU-hours."]}}